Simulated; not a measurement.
{"formula": "CaLaFe2O6", "space_group": "Pmn2_1", "property": "magnetic moments under pressure", "method": {"name": "r²SCAN+U (U = 2.5 eV on Fe), from cells of slightly less and more volume with the shape and atoms relaxed, at 0 K", "program": "dft", "known_error": "In our tests of r²SCAN on three strongly magnetic metals, the net moment's fall with pressure was within 12% of the measured one in two of them, but three times too small in YFe₂, and in 29 crystals whose d ln m/d ln V was 1 or more, another meta-GGA found no magnetic order in half, and typically differed by a factor of two in the rest."}, "notes": ["The remaining notes are on the crystal's structure and ground state.", "r²SCAN+U can choose the wrong magnetic order, or give one to a crystal that really has none."], "caution": "The crystal's structure or ground state is in some doubt; see the notes after the results.", "values": {"log_moment_slope_with_log_volume": 0.04, "hydrostatic_bulk_modulus_GPa": 176}, "structure": {"cell": {"a": 7.706, "b": 5.479, "c": 5.45}, "sites": [["Ca", "2a", 0, 0.2104, 0], ["La", "2a", 0, 0.7232, 0.4864], ["Fe", "4b", 0.2493, 0.2505, 0.4914], ["O", "2a", 0, 0.2612, 0.5667], ["O", "2a", 0, 0.7657, 0.9279], ["O", "4b", 0.2105, 0.4638, 0.2057], ["O", "4b", 0.216, 0.9698, 0.2707]], "relaxed_in": "r²SCAN+U (U = 2.5 eV on Fe)", "starting_structure": "a calculated one from the Materials Project"}, "ground_state": {"method": "r²SCAN+U", "program": "dft", "energy_above_hull_meV_per_atom": 8, "magnetic_order": "ferromagnetic", "kind_of_order_is_decided_in_this_method": false}, "notes_on_the_results": {"notes": ["With 2% less and more volume (steps of 0.02 in ln V), and the shape and atoms relaxed, in the same magnetic order, the pressure changes by +3.68 and −3.35 GPa, which is a bulk modulus of 176 GPa. Each 1% of volume changes a by 0.33%, b by 0.39% and c by 0.28%.", "The integral of the spin density's size, which is 0.91 μB per atom, changes by −0.08% when squeezed and by +0.08% when stretched, so d ln m/d ln V is 0.04. The net moment doesn't change.", "The remaining notes are on the crystal's structure and ground state.", "The magnetic order is undecided, since the lowest states are too close to rank with confidence.", "The crystal comes out as a metal with its U, which suits insulators: a U favours moments, and an order of charges or orbitals that would open a gap can be missed."]}, "run_times": {"this_property": ["r²SCAN+U relaxation in a fixed cell, 8 runs (20 atoms, 392 k-points, spin-polarised): from 35 s (1 step) to 3.9 min (4 steps) on 16 vCPUs, summing to 17 min."]}}